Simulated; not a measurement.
{"formula": "TiMo", "space_group": "Imma", "property": "orbital make-up of the electronic states", "method": {"name": "r²SCAN, with Löwdin's projections of the states", "program": "our DFT code", "known_error": "In our tests on 61 crystals, our DFT code and VASP agreed within 0.05 eV on a centre and 1 point on a share nine times in ten, but another choice of orbitals often changes a share by 10 to 60% of itself, and typically moves a centre by 0.1 eV, or by 0.3 for an early metal's d and 0.7 for a metal's p."}, "notes": ["Our DFT code projects the states on free atoms' orbitals, made orthogonal by Löwdin's method, and our own script averages over energy, so counts and shares are approximate.", "A shell's centre is the mean energy of the middle 80% of its filled states, over all its element's atoms, and its marks are the means around their 10% and 90% points. Its count includes its share of the bonds, so a formally empty shell has one too.", "Energies are from the Fermi level, and states are counted down to −17 eV. A shell may have gaps between its marks, so its centre is a mean and needn't be a level. Weight in a distant band can pull a mark far out, and the centre too.", "Densities of states are of both spins, and are converged to about 5%, except beside narrow peaks and in dips. Those at the Fermi level are averaged over about 0.1 eV, so beside a steep edge they take in its tail.", "The rest of the states lies in shells that aren't named, such as most elements' outer s, or in no orbital, as between the atoms. Most metals' empty p shells aren't projected on, so their neighbours' counts and shares take in part of that weight."], "values": {"filled_shells": {"Ti 3d": {"electrons_per_atom": 2.8, "centre_eV": -1.41, "lower_mark_eV": -3.2, "upper_mark_eV": -0.2}, "Mo 4d": {"electrons_per_atom": 5.4, "centre_eV": -1.94, "lower_mark_eV": -3.5, "upper_mark_eV": -0.5}}, "states_at_the_fermi_level_per_eV_per_atom": 1.11, "mean_states_per_eV_per_atom_in_ranges_from_the_fermi_level": {"−1.5 to 0 eV": 1.38, "−0.3 to 0 eV": 1.44, "0 to 0.3 eV": 0.95, "0 to 1.5 eV": 0.67}, "shares_at_the_fermi_level_percent": {"Ti 3d": 48, "Mo 4d": 38, "the rest": 14}, "states_at_the_fermi_level_per_eV_per_atom_of_its_element": {"Ti 3d": 1.07, "Mo 4d": 0.84}}, "structure": {"cell": {"a": 3.168, "b": 4.469, "c": 9.026}, "sites": [["Ti", "4e", 0, 0.25, 0.1152], ["Mo", "4e", 0, 0.25, 0.6366]], "relaxed_in": "r²SCAN", "starting_structure": "a calculated one from the Alexandria database"}, "ground_state": {"method": "r²SCAN", "program": "our DFT code", "energy_above_hull_meV_per_atom": 6, "magnetic_order": "none"}, "notes_on_the_results": {"notes": ["Within 1.5 eV of the Fermi level the density of states, per eV and atom and averaged over about 0.1 eV, is highest (1.64) at −0.30 eV. It stays above half of that from −2.03 to +0.33 eV, which reaches beyond those 1.5 eV. Within 1.5 eV of the Fermi level it is lowest (0.52) at +1.20 eV."]}, "run_times": {"this_property": ["Our DFT code, r²SCAN single point with density of states (4 atoms, 12×12×12 k-mesh, 22×22×22 k-mesh for the density of states): 18 s on 16 vCPUs (AMD EPYC)."]}}